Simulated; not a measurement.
{"formula": "KZn4P3", "space_group": "R-3m", "property": "point defect", "of": {"defect": "K vacancy"}, "method": {"name": "HSE06 supercell at one k-point, with the atoms held where r²SCAN left them after a search in PBEsol, and corrected for its size", "program": "VASP 6.6.1, with our DFT code for the band gap and the permittivities, and pydefect 0.10.1 for the correction"}, "notes": ["Charges from +1 to −1 were calculated, in a supercell of 56 atoms whose images lie 10.6 Å apart. There, at one mean-value k-point, away from Γ, VASP relaxed five defect structures with PBEsol, and then, with r²SCAN, the best at each charge that the defect held. A relaxation stops, often at its first step in the second functional, once it is predicted to gain under 4 meV more in the first or 8 meV in the second, and that gain is counted. One that runs out of steps may have up to 50 meV left. The size correction (after Kumagai and Oba) uses a static permittivity of 18 to 29 by axis.", "A shallow level's depth isn't the hybrid's own, since the model takes its mass and permittivity from the study in r²SCAN."], "caution": "Some of these results are doubtful; see the notes after them.", "structure": {"cell": {"a": 4.015, "c": 34.23}, "sites": [["K", "3a", 0, 0, 0], ["Zn", "6c", 0, 0, 0.1964], ["Zn", "6c", 0, 0, 0.4134], ["P", "3b", 0, 0, 0.5], ["P", "6c", 0, 0, 0.265]], "relaxed_in": "r²SCAN", "starting_structure": "a measured one from the Crystallography Open Database"}, "values": {"host_band_gap_eV": 1.2, "stable_charges": [0, -1], "transition_levels": [{"charges": "0/-1", "above_valence_band_eV": 0.01, "below_conduction_band_eV": 1.19, "kind": "shallow acceptor"}]}, "ground_state": {"method": "r²SCAN", "program": "our DFT code", "energy_above_hull_meV_per_atom": 0, "magnetic_order": "none"}, "notes_on_the_results": {"notes": ["VASP then ran HSE06 on two of the defect's structures and on the perfect cell, with the atoms held. Those are the states that were stable in r²SCAN or might become so, and the hybrid hasn't tested any other charge. The valence-band top is the perfect cell's highest level, moved by r²SCAN's step from its k-point to the true top, and the gap of 1.2 eV is HSE06's by our DFT code.", "As the Fermi level rises through the gap, the defect's charge goes from 0 to −1. (0/−1) is shallow: no deeper state of its hole was found, and a hydrogen-like model with a calculated band mass of 0.47 free-electron masses binds it by roughly 0.011 eV. No positive state was found to be stable in the gap.", "Counting from the valence-band top, the study from r²SCAN's energies, in the same gap, has (0/−1) shallow, about 0.011 eV from the valence-band top by a hydrogen-like model.", "At a charge of −1, its 6 nearest P (at first 3.29 Å away) move about 0.05 Å outwards, its 6 nearest Zn (at first 3.59 Å away) move about 0.05 Å inwards, and its 6 nearest K (at first 4.02 Å away) move about 0.1 Å inwards.", "In HSE06 some of the charge is in a band at a charge of 0, so that state is left out.", "These further numbers aren't settled. A state at a charge of 0 isn't counted, since some of the charge is in a band. If it is counted, then by HSE06's own states, at 0 and −1, (0/−1) lies 0.14 eV inside the valence band. The energy of so spread a hole depends on the cell. At its one k-point, the perfect crystal's highest filled level lies 0.34 eV below the valence-band top, and the hole gains up to 0.12 eV by exchange with itself.", "The remaining notes are on the crystal's structure and ground state.", "Learned potentials relaxed some other structures of this formula and put them higher, and DFT didn't calculate them, so one may still be lower.", "At its size, the gap in r²SCAN is typically 20 to 40% too narrow, by our tests, and can be under half the real one."], "on_the_method": {"known_error": "This sort of defect wasn't checked systematically, but donors' levels deeper than 0.1 eV were 0.3 eV from measured ones on average, and anion vacancies' 0.5 eV."}}, "run_times": {"this_property": ["Our DFT code, r²SCAN single point (8 atoms, 100 k-points): 7 s on 4 vCPUs (Intel Xeon).", "Our DFT code, HSE06 single point with band energies (8 atoms, 98 k-points, bands at 1 k-point): 18 s on 16 vCPUs (AMD EPYC).", "Our DFT code, r²SCAN single point with band energies (8 atoms, 98 k-points, bands at 4 k-points): 7 s on 4 vCPUs (Intel Xeon).", "Our DFT code, r²SCAN DFPT Γ-point phonons, permittivity and Born charges with their ground state (8 atoms, 169 k-points, 512-point k-mesh for the density and further k-points of its own for the field's response): 2.1 min on 16 vCPUs (Intel Xeon).", "pydefect, finite-size charge corrections, 5 runs: 2 to 3 s each on 4 vCPUs, summing to 11 s.", "Its runs, timed or not, include those on the perfect crystal, and the semilocal search for the defect's structures."]}}